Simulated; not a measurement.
{"formula": "HfTiFe2Ir2Ga2", "space_group": "P-4m2", "property": "relaxed structure and formation energy", "method": {"name": "r²SCAN", "program": "dft", "known_error": "On alloys and other crystals with few anions or none in our tests, it missed measured formation enthalpies by 0.05 eV per atom and volumes by 1.5% on average. Its competing phases and elements may have used any of our builds. Put on one zero, their energies agreed within 0.13 meV per atom in nine of ten, but about one magnetic run in fifty ended in another state."}, "notes": ["A learned potential took the relaxation's first steps, and DFT finished it. No distortion of lower symmetry was looked for, except any that an order of spins or orbitals brings, so the crystal may be unstable against one.", "The values with spin–orbit coupling rest on a further run, with no atom moved. All the others leave it out.", "The hull is built from a list of measured and predicted phases of these elements, in the same method. Most of those were relaxed by a learned potential and then loosely by DFT, which in a few left the potential's cell as it was.", "In our tests the cohesive energies of 22 transition metals missed by 0.4 eV per atom on average, and a compound carries its elements' errors in proportion.", "A label such as Ga1 counts that element's sites, in the structure's order.", "Our list of phases has no other structure of this formula, so none was compared.", "r²SCAN puts the magnetic metals Cr, Fe and Co too low in energy beside many of their compounds, so one that has been made can seem unstable, most of all where that element is among its competing phases. In our tests, the formation energies of CoSb, Co₂P, Zr₂Co, HfCo₂, FeGe, FeSi and Cr₃Si lay about 0.1 to 0.2 eV per atom above measured ones, but those of Pt's alloys with Cr or Fe (CrPt₃, FePt, FePt₃ and Fe₃Pt) lay about as far below.", "In an intermetallic compound, boride, carbide or silicide of a transition metal, the gap in r²SCAN can be too wide as well as too narrow."], "caution": "Some of these results are doubtful; see the notes after them.", "values": {"formation_energy_eV_per_atom": -0.561, "energy_above_hull_meV_per_atom": 110, "cohesive_energy_eV_per_atom": 5.6, "band_gap_eV": 0.18, "gap_is_direct": false, "least_direct_gap_eV": 0.21, "density_g_per_cm3": 12.9, "volume_Å3_per_atom": 13.87, "magnetic_order": "none", "formation_energy_with_spin_orbit_eV_per_atom": -0.558, "band_gap_with_spin_orbit_eV": 0.15, "least_direct_gap_with_spin_orbit_eV": 0.19, "dimensions_of_bonding": 3, "is_polar": false, "nearest_neighbours_Å": {"Fe–Ga": 2.59, "Ir–Ga": 2.59, "Ti–Fe": 2.59, "Ti–Ir": 2.59, "Hf–Ir": 2.65}, "neighbours": {"Hf": "4 Ir at 2.65 Å, 4 Fe at 2.66 Å and 6 Ga (4 at 3.02 and 2 at 3.03 Å)", "Ti": "4 Fe at 2.59 Å, 4 Ir at 2.59 Å and 6 Ga (4 at 3.02 and 2 at 3.03 Å)", "Fe": "2 Ti at 2.59 Å, 4 Ga (2 at 2.59 and 2 at 2.66 Å), 2 Hf at 2.66 Å and 5 Ir (1 at 2.92 and 4 at 3.02 Å)", "Ir": "2 Ti at 2.59 Å, 4 Ga (2 at 2.59 and 2 at 2.65 Å), 2 Hf at 2.65 Å and 5 Fe (1 at 2.92 and 4 at 3.02 Å)", "Ga1": "4 Ir at 2.65 Å, 4 Fe at 2.66 Å, 4 Hf at 3.02 Å and 2 Ti at 3.03 Å", "Ga2": "4 Fe at 2.59 Å, 4 Ir at 2.59 Å, 4 Ti at 3.02 Å and 2 Hf at 3.03 Å"}, "lowest_mixture_of_other_formulas": [{"formula": "HfIrGa", "space_group": "P-62m", "share_of_atoms": 0.375, "formation_energy_eV_per_atom": -0.924, "structure_is_by_analogy": true}, {"formula": "TiIrGa", "space_group": "P-62m", "share_of_atoms": 0.375, "formation_energy_eV_per_atom": -0.865, "structure_is_from": "Alexandria"}, {"formula": "Fe", "share_of_atoms": 0.25}], "energy_above_that_mixture_meV_per_atom": 110}, "structure": {"cell": {"a": 4.276, "c": 6.069}, "sites": [["Hf", "1a", 0, 0, 0], ["Ti", "1c", 0.5, 0.5, 0.5], ["Fe", "2g", 0, 0.5, 0.2596], ["Ir", "2g", 0, 0.5, 0.7408], ["Ga", "1b", 0.5, 0.5, 0], ["Ga", "1d", 0, 0, 0.5]], "relaxed_in": "r²SCAN", "before_relaxation": {"source": "a calculated one from the Open Quantum Materials Database", "space_group": "P-4m2", "cell": {"a": 4.298, "c": 6.104}, "sites": [["Hf", "1a", 0, 0, 0], ["Ti", "1c", 0.5, 0.5, 0.5], ["Fe", "2g", 0, 0.5, 0.2598], ["Ir", "2g", 0, 0.5, 0.7412], ["Ga", "1b", 0.5, 0.5, 0], ["Ga", "1d", 0, 0, 0.5]]}}, "notes_on_the_results": {"notes": ["With a gap as narrow as this crystal's, r²SCAN can put the wrong valley lowest, as it does in Ge.", "The formation energy is relative to hcp Hf, ω-Ti (lower in r²SCAN than its usual form), ferromagnetic bcc Fe, fcc Ir and α-Ga.", "This is the lowest state found from six collinear starts. With the two compared states relaxed and with the full k-points, this state lies 166 meV per Fe below parallel spins. Of the final runs with clear moments, the lowest is antiferromagnetic, with moments of up to 2.5 μB, and lies 7.2 meV per Fe above the ground state.", "The band gap is indirect, from Γ to M. The least direct gap lies at Γ.", "Spin–orbit coupling changes the gap by at most a third, and on average narrows the direct gaps by under a third of the least one, so the bands are taken not to be inverted by it."]}, "run_times": {"relaxation_and_ground_state": ["The learned potential PET-OMat, first guess at the structure, which DFT may not use (8 atoms): 7 s on 4 vCPUs (AMD EPYC).", "r²SCAN single point, 9 runs: from 7 s (8 atoms, 96 k-points, light settings) to 71 s (8 atoms, 768 k-points, spin-polarised) on 4 vCPUs (AMD EPYC), summing to 4.3 min.", "r²SCAN single point, 2 runs (spin-polarised): 15 s (16 atoms, 128 k-points, light settings) and 33 s (8 atoms, 768 k-points) on 16 vCPUs (AMD EPYC).", "r²SCAN relaxation (8 atoms, 150 k-points, 5 steps): 13 s on 4 vCPUs (AMD EPYC).", "r²SCAN relaxation, 3 runs (8 atoms, spin-polarised): from 26 s (768 k-points, 4 steps) to 30 s (294 k-points, 7 steps) on 16 vCPUs (AMD EPYC), summing to 86 s.", "r²SCAN single point, 2 runs (spin-polarised, light settings): 47 s (8 atoms, 256 k-points) and 52 s (16 atoms, 128 k-points) on 4 vCPUs (AMD EPYC).", "r²SCAN single point with band energies, 2 runs (8 atoms, 192 k-points): 9 s (bands at 20 k-points) and 24 s (bands at 123 k-points) on 4 vCPUs (AMD EPYC).", "r²SCAN+SOC single point with band energies (8 atoms, 96 k-points, bands at 10 k-points): 22 s on 4 vCPUs (AMD EPYC).", "r²SCAN+SOC single point with band energies (8 atoms, 96 k-points, with a search for the band edges over many further k-points): 9 s on 16 vCPUs (AMD EPYC).", "Together these used 67 vCPU-minutes."]}}